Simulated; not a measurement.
{"formula": "KAmBr3", "space_group": "Cmcm", "property": "effective masses", "method": {"name": "r²SCAN+rVV10 without spin–orbit coupling or phonons, as the bare bands' conductivity masses, averaged over each edge's carriers at 300 K", "program": "The DFT code and BoltzTraP2 26.3.1"}, "notes": ["A carrier's mass is the harmonic mean over directions.", "The distance to the next band is the least at one k-point, among the states within 0.1 eV of the edge.", "A density-of-states mass is that of one band with both spins which would hold as many carriers.", "The moments are held in their order, which a real crystal may have lost at 300 K. Another order, even of nearly the same energy, can halve or double a heavy mass.", "Values are capped at 50 mₑ. A heavier mass is only rough, and the interpolation's noise can make it far too light.", "In reality an actinide's 5f bands are much changed by spin–orbit coupling and by correlation, which are left out, so the figures for any edge that is made of them are only a rough guide.", "Coordinates of k are in the reciprocal axes of the conventional cell.", "The remaining notes are on the crystal's structure and ground state.", "Nearly all the compounds of Am from which the hull is built are copies of like elements' compounds, so a missing competing phase is likelier than usual.", "In our tests against measurement, r²SCAN bound trivalent americium too weakly, by about 0.8 eV for each Am atom, and tetravalent by 0.4. So it can make americium divalent where it really isn't.", "r²SCAN puts the filled 5f levels of americium too high and the empty ones too low, so the real gap may be much wider than r²SCAN's, as it was by 1.5 to 2 eV in our tests of three dioxides.", "The ground state's two gaps alone don't show whether spin–orbit coupling has inverted the bands.", "With spin–orbit coupling a gap in r²SCAN+rVV10 is usually too narrow, unless the bands are inverted, so it needn't be nearer the real one than the gap without.", "r²SCAN+rVV10 can choose the wrong magnetic order, or give one to a crystal that really has none."], "caution": "Some of these results are doubtful; see the notes after them.", "values": {"electron_mass_mₑ": 0.56, "electron_masses_by_direction_mₑ": {"along a": 0.27, "along b": 0.97, "along c": 1.6}, "electron_density_of_states_mass_mₑ": 0.46, "effective_density_of_conduction_states_at_300_K_per_cm3": 7.7e+18, "conduction_bottom_at": "zone-boundary point k = (0, 1, 0)", "distance_to_the_next_conduction_band_of_its_spin_eV": 0.11, "distance_to_the_conduction_bottom_of_the_other_spin_eV": 0.61, "hole_mass_mₑ": 4.3, "hole_masses_by_direction_mₑ": {"along a": 2.4, "along c": 3.6, "along b": "over 50"}, "hole_density_of_states_mass_mₑ": 8.4, "effective_density_of_valence_states_at_300_K_per_cm3": 6.1e+20, "valence_top_at": "Γ", "distance_to_the_next_valence_band_of_its_spin_eV": 0.0, "distance_to_the_valence_top_of_the_other_spin_eV": "over 3"}, "structure": {"cell": {"a": 4.336, "b": 14.121, "c": 10.991}, "sites": [["K", "4c", 0, 0.2505, 0.25], ["Am", "4a", 0, 0, 0], ["Br", "4c", 0, 0.9198, 0.25], ["Br", "8f", 0, 0.3595, 0.5624]], "relaxed_in": "r²SCAN+rVV10", "starting_structure": "a guess, made by putting other elements into another crystal's structure, with its cell estimated from like compounds, by learned potentials and a fit to DFT's volumes"}, "ground_state": {"method": "r²SCAN+rVV10", "program": "dft", "energy_above_hull_meV_per_atom": 35, "magnetic_order": "ferromagnetic", "kind_of_order_is_decided_in_this_method": false}, "notes_on_the_results": {"notes": ["Spin–orbit coupling, which is left out, takes much of r²SCAN+rVV10's gap, so the real masses may be far from these, and even several times lighter.", "The valence band comes within 0.02 eV of its top at the zone-boundary point k = (0, 1, 0) too.", "Holes, whose edge lies at Γ: 2.44 mₑ along a, 3.57 along c and 65 along b, with a harmonic mean of 4.25. Their band comes within 0.02 eV of that edge at the zone-boundary point k = (0, 1, 0), where the gap counts as direct. Their density-of-states mass, that of one band with both spins which would hold as many carriers as all their valleys do, is 8.43 mₑ. Two bands of one spin meet at the edge, to within 5 meV. The other spin's edge lies about 3.70 eV lower.", "The gap of these bands, 0.83 eV, is well under HSE06's, 2.13, so a light band's mass is probably too light.", "The remaining notes are on the crystal's structure and ground state.", "The magnetic order is undecided, since the lowest states are too close to rank with confidence.", "The gap depends on the order: in r²SCAN+rVV10 and on the same k-points, another state, with opposed spins and no net moment, has a gap that is 0.12 eV wider."], "on_the_method": {"known_error": "We have no test on magnets or on bands as narrow as its holes', whose masses depend strongly on the functional, and whose real carriers often hop as small polarons."}}, "run_times": {"this_property": ["r²SCAN+rVV10 single point with band energies, 7 runs (10 atoms, 160 k-points, spin-polarised): from 43 s (bands at 1 k-point) to 2.0 min (bands at 320 k-points) on 16 vCPUs (Intel Xeon), summing to 9.6 min.", "BoltzTraP2, band interpolation and Boltzmann transport (10 atoms, 16 bands, 575 irreducible k-points): 18 s on 4 vCPUs (Intel Xeon).", "Together these used 2.6 vCPU-hours."]}}